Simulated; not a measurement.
{"formula": "TmInSnBr6", "space_group": "P312", "property": "refractive index and optical absorption", "method": {"name": "r²SCAN+rVV10 by independent particles, moved to HSE06's gap, without excitons, local fields, phonons or spin–orbit coupling", "program": "our DFT code", "known_error": "We have no test with 4f electrons held in the core, and in our tests on 54 other crystals with direct gaps over 1.2 eV, it missed the refractive index measured below the gap by 3% on average."}, "notes": ["The 4f electrons of Tm are held in the core, so every transition from or to them is missing, and the real crystal can absorb light below these onsets.", "The onsets share the error of HSE06's gap. In our tests on six semiconductors with 4f electrons in the core, HSE06's gap was narrower than the measured one, mostly an edge of absorption, by 0.35 eV on average and by up to 0.6.", "The remaining notes are on the crystal's structure and ground state.", "Tm is calculated as trivalent, with its 4f electrons held in the core, so their moment and levels are left out. Its PAW file is pslibrary's, regenerated with an added f projector that was set by agreement with VASP.", "Tm's empty 4f level may really lie below the conduction band, and narrow the gap.", "The gap in r²SCAN+rVV10 is usually too narrow, unless a real 4f level lies inside it.", "With spin–orbit coupling a gap in r²SCAN+rVV10 is usually too narrow, so it needn't be nearer the real one than the gap without.", "The ground state's values with spin–orbit coupling are our DFT code's without it, plus the changes that VASP finds in r²SCAN, since our DFT code can't add it with our PAW files that hold 4f electrons in the core."], "caution": "Some of these results are doubtful; see the notes after them.", "structure": {"cell": {"a": 7.421, "c": 6.728}, "sites": [["Tm", "1a", 0, 0, 0], ["In", "1d", "1/3", "2/3", 0.5], ["Sn", "1e", "2/3", "1/3", 0], ["Br", "6l", 0.3121, 0.0225, 0.2392]], "relaxed_in": "r²SCAN+rVV10", "starting_structure": "a calculated one from the Alexandria database"}, "values": {"refractive_index_at_long_wavelengths": 2.09, "electronic_permittivity": 4.38, "refractive_index_at_589_nm": 2.21, "refractive_index_at_589_nm_by_polarisation": {"across c": 2.23, "along c": 2.17}, "birefringence_at_long_wavelengths": 0.051, "birefringence_at_589_nm": 0.058, "abbe_number": 13, "onset_of_direct_absorption_at_1_per_μm_eV": 3.58, "onset_above_band_gap_eV": 0.1, "onset_of_direct_absorption_at_10_per_μm_eV": 3.98, "direct_absorption_at_589_nm_per_μm": 0, "efficiency_of_an_ideal_solar_cell_0.5_μm_thick_by_direct_absorption_percent": 0.9}, "ground_state": {"method": "r²SCAN+rVV10", "program": "our DFT code", "energy_above_hull_meV_per_atom": 38, "magnetic_order_without_4f_moments": "none"}, "notes_on_the_results": {"notes": ["Every transition is moved up by 0.45 eV, which makes the least direct gap 3.56 eV, as in HSE06. The band gap in HSE06 is 3.49 eV, and without phonons nothing is absorbed between the two.", "The transition across r²SCAN+rVV10's least direct gap, at Γ, is allowed: its Kane energy 2|p|²/m is 1.26 eV, as a mean over polarisations (0.00 across c and 3.8 along c).", "Some polarisation reaches 1 per μm at 3.56 eV, and at 3.84 eV all of them do, a spread of 0.28 eV. By axis, it is first reached at 3.84 eV across c and 3.56 eV along c.", "Up to 11 eV, the mean ε₂, smoothed by 0.1 eV, has peaks of 9.4 at 4.4 eV, 7.6 at 5.9 eV, 3.1 at 8.4 eV and 3.4 at 9.6 eV.", "Spin–orbit coupling, which is left out, narrows the least direct gap by an estimated 0.05 eV, and may move the onsets by as much.", "The remaining notes are on the crystal's structure and ground state.", "The ground state's band edges weren't searched for again with spin–orbit coupling, so its gap with that may be too wide."]}, "run_times": {"this_property": ["Our DFT code, HSE06 single point with band energies (9 atoms, 3×3×3 k-mesh, bands at 4 k-points): 45 s on 16 vCPUs (AMD EPYC).", "Our DFT code, r²SCAN+rVV10 single point with independent-particle optics (9 atoms, 80 k-points, 100 bands, k·p interpolation between the k-points): 68 s on 4 vCPUs (Intel Xeon).", "Our DFT code, r²SCAN+rVV10 single point with independent-particle optics (9 atoms, 80 k-points, 1 k-point for the optics, 28 empty bands): 35 s on 4 vCPUs (Intel Xeon).", "Together these used 19 vCPU-minutes."]}}